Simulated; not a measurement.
{"formula": "Cs2IrF6", "space_group": "P-3m1", "property": "refractive index and optical absorption", "method": {"name": "r²SCAN by independent particles, moved to HSE06's gap, without excitons, local fields, phonons or spin–orbit coupling", "program": "dft", "known_error": "We have no test on magnets, and in our tests on 54 other crystals with direct gaps over 1.2 eV, it missed the refractive index measured below the gap by 3% on average."}, "notes": ["Spin–orbit coupling, which is left out, may change the gap and this spectrum.", "The onsets share the error of HSE06's gap. In our one test on a magnet of a 4d or 5d metal HSE06's gap was about 2 eV wider than the measured one, and in 44 magnetic insulators of 3d metals it missed by 0.7 eV on average.", "The remaining notes are on the crystal's structure and ground state.", "With spin–orbit coupling a gap in r²SCAN is usually too narrow, so it needn't be nearer the real one than the gap without.", "The magnetic orders were compared without spin–orbit coupling, which is strong on Ir, and can change which is lowest.", "r²SCAN can choose the wrong magnetic order, or give one to a crystal that really has none."], "caution": "Some of these results are doubtful; see the notes after them.", "values": {"refractive_index_at_long_wavelengths": 1.6, "electronic_permittivity": 2.57, "refractive_index_at_589_nm": 1.64, "refractive_index_at_589_nm_by_polarisation": {"across c": 1.66, "along c": 1.6}, "birefringence_at_long_wavelengths": 0.028, "birefringence_at_589_nm": 0.062, "abbe_number": null, "onset_of_direct_absorption_at_1_per_μm_eV": 2.23, "onset_above_band_gap_eV": 0.04, "onset_of_direct_absorption_at_10_per_μm_eV": 5.71, "direct_absorption_at_589_nm_per_μm": 0, "efficiency_of_an_ideal_solar_cell_0.5_μm_thick_by_direct_absorption_percent": 3.5}, "structure": {"cell": {"a": 6.237, "c": 4.991}, "sites": [["Cs", "2d", "1/3", "2/3", 0.2925], ["Ir", "1a", 0, 0, 0], ["F", "6i", 0.1504, 0.8496, 0.7835]], "relaxed_in": "r²SCAN", "starting_structure": "a measured one from the Crystallography Open Database"}, "ground_state": {"method": "r²SCAN", "program": "dft", "energy_above_hull_meV_per_atom": 0, "magnetic_order": "antiferromagnetic", "kind_of_order_is_decided_in_this_method": false}, "notes_on_the_results": {"notes": ["Every transition is moved up by 1.59 eV, which makes the least direct gap 2.23 eV, as in HSE06. The band gap in HSE06 is 2.19 eV, and without phonons nothing is absorbed between the two.", "The transition across r²SCAN's least direct gap is forbidden or nearly so: its Kane energy 2|p|²/m is under 0.01 eV. No transition at that point up to 3.0 eV higher has a mean Kane energy of 1 eV.", "Some polarisation reaches 1 per μm at 2.23 eV, and each has done so by 3.30 eV. But they don't all reach it at once until 5.52 eV. By axis, it is first reached at 2.23 eV across c and 3.30 eV along c.", "Up to 9 eV, the mean ε₂, smoothed, has peaks of 2.4 at 5.9 eV, 0.13 at 7.0 eV and 3.1 at 8.9 eV.", "The mean index doesn't rise from 656 nm to 486, where it is 1.63 and 1.61, so it has no Abbe number.", "Sunlight (AM1.5G) offers 10.7 mA/cm² above the band gap of 2.19 eV, of which a film 500 nm thick on a mirror, with no reflection at its front, absorbs 2.1. With only the radiative loss of a perfect absorber with that gap, a film's efficiency would be 3.5%. That is as uncertain as the absorption near the edge.", "The shift exceeds the gap that it corrects, so the strength of the absorption near the edge is uncertain. Where that absorption is strong, the index is uncertain too, even at long wavelengths. In a magnet one shift for all transitions is crude, and those within an ion's own shell, which colour many such crystals, are missing. If p, d or f levels of Ir form a band edge, spin–orbit coupling mixes them, which can brighten a weak or forbidden transition, though not one that parity forbids, and can shrink the spread between polarisations.", "The remaining notes are on the crystal's structure and ground state.", "The magnetic order is undecided, since the lowest states are too close to rank with confidence.", "The gap depends on the order: in r²SCAN and on the same k-points, another state, with a net moment of 1.0 μB per formula unit, has a gap that is 0.06 eV narrower.", "Without a U, the gap in r²SCAN of a compound with moments on an open d shell can be several times too narrow.", "Spin–orbit coupling takes the ground state's largest spin moment from 0.52 to 0.29 μB."]}, "run_times": {"this_property": ["HSE06 single point with band energies (18 atoms, 36 k-points, bands at 4 k-points, spin-polarised): 60 s on 16 vCPUs (AMD EPYC).", "r²SCAN single point with independent-particle optics, 2 runs (18 atoms, 144 k-points, spin-polarised): 24 s (1 k-point for the optics, 35 empty bands) and 14 min (76 empty bands) on 16 vCPUs (AMD EPYC).", "Together these used 4.0 vCPU-hours."]}}